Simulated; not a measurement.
{"formula": "Rb2Ag(CO3)2", "space_group": "C2/m", "property": "Bader charges", "method": {"name": "r²SCAN, with Bader's analysis of the density", "program": "our DFT code", "known_error": "In our tests on over 100 crystals, our DFT code's and VASP's mean charges of an element differed by 0.01 e in the median, and by about 0.3 e at most, in perchlorates, where our DFT code's match a calculation with all the electrons."}, "notes": ["Sites are numbered by element in the order of the structure's list, and are given only where an element's atoms differ by 0.05 e or more.", "A Bader charge is not an oxidation state: in a salt it's usually smaller, and in an alloy it also counts how the atoms share the space.", "Our own script averages the atoms' charges, and gives any maximum of the density on a bond between two like atoms of a non-metal or metalloid to those atoms.", "The remaining notes are on the crystal's structure and ground state.", "r²SCAN can choose the wrong magnetic order, or give one to a crystal that really has none."], "caution": "The crystal's structure or ground state is in some doubt; see the notes after the results.", "structure": {"cell": {"a": 11.507, "b": 5.131, "c": 6.556, "beta": 114.81}, "sites": [["Rb", "4i", 0.1888, 0, 0.6918], ["Ag", "2a", 0, 0, 0], ["C", "4i", 0.4928, 0, 0.2204], ["O", "4i", 0.3733, 0, 0.1442], ["O", "8j", 0.0606, 0.2857, 0.2648]], "relaxed_in": "r²SCAN", "starting_structure": "a calculated one from the Alexandria database"}, "values": {"mean_charges_e": {"Rb": 0.89, "Ag": 0.98, "C": 2.33, "O": -1.24}, "charges_of_unlike_sites_e": {"O1": -1.32, "O2": -1.2}, "mean_basin_volumes_Å3": {"Rb": 25.8, "Ag": 19.5, "C": 3.2, "O": 16.0}}, "ground_state": {"method": "r²SCAN", "program": "our DFT code", "energy_above_hull_meV_per_atom": 0, "magnetic_order": "antiferromagnetic"}, "notes_on_the_results": {"notes": ["The remaining notes are on the crystal's structure and ground state.", "In r²SCAN, a gap as narrow as this crystal's is often half the real one, or less."]}, "run_times": {"this_property": ["Our DFT code, r²SCAN single point with Bader charges (22 atoms, 288 k-points, spin-polarised): 91 s on 16 vCPUs (Intel Xeon)."]}}